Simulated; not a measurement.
{"formula": "Li2Tl2PaSe4", "space_group": "C2/m", "property": "band gap", "method": {"name": "HSE06, without phonons or spin–orbit coupling", "program": "dft", "known_error": "We have no test on such magnets, and in our tests on four magnetic dioxides of actinides HSE06 missed the measured gap by 0.3 eV on average."}, "notes": ["Whether the gap is direct is judged in the zone of the magnetic cell, which is twice as large as the crystal's primitive cell and folds its bands.", "Spin–orbit coupling, which is left out, may narrow this gap.", "In our tests on 202 insulators with thallium, it took 0.15 eV off the gap in the median, and up to 1.0.", "HSE06 with spin–orbit coupling isn't set up here for magnets.", "The remaining notes are on the crystal's structure and ground state.", "Few compounds of Pa have been made, so a missing competing phase is likelier than usual.", "A partly filled 5f shell has several states in r²SCAN, and a calculation can end in one that is up to 0.1 eV per atom above the lowest, with another gap and another ranking of the magnetic orders.", "r²SCAN puts the filled 5f levels of protactinium too high and the empty ones too low, so the real gap may be much wider than r²SCAN's.", "The ground state's two gaps alone don't show whether spin–orbit coupling has inverted the bands.", "r²SCAN+rVV10 can choose the wrong magnetic order, or give one to a crystal that really has none."], "caution": "The crystal's structure or ground state is in some doubt; see the notes after the results.", "structure": {"cell": {"a": 15.38, "b": 4.26, "c": 7.642, "beta": 110.94}, "sites": [["Li", "4i", 0.3166, 0, 0.01], ["Tl", "4i", 0.1397, 0, 0.5625], ["Pa", "2a", 0, 0, 0], ["Se", "4i", 0.1989, 0, 0.1808], ["Se", "4i", 0.4839, 0, 0.2391]], "relaxed_in": "r²SCAN+rVV10", "starting_structure": "a calculated one from the Alexandria database"}, "values": {"band_gap_eV": 2.07, "gap_type": "direct", "least_direct_gap_eV": 2.07, "band_gap_with_spin_orbit_eV": null}, "ground_state": {"method": "r²SCAN+rVV10", "program": "dft", "energy_above_hull_meV_per_atom": 18, "band_gap_eV": 0.8, "band_gap_with_spin_orbit_eV": 0.54, "magnetic_order": "antiferromagnetic"}, "notes_on_the_results": {"notes": ["The remaining notes are on the crystal's structure and ground state.", "The ground state's moments on protactinium are the spins alone, without the orbital moments that spin–orbit coupling brings. The real moments on protactinium, and their order, may be quite different, or they may vanish."]}, "run_times": {"this_property": ["HSE06 single point with band energies, 2 runs (18 atoms, 3×3×3 k-mesh, bands at 14 k-points, spin-polarised): 8.5 to 12 min each on 32 vCPUs.", "PBEsol+U single point, 2 runs (18 atoms, 8 k-points, spin-polarised): 9 s to 1.8 min each on 4 vCPUs (AMD EPYC).", "PBEsol+U search for the lowest filling of the orbitals (18 atoms, 8 k-points, spin-polarised, light settings): 1.9 min on 4 vCPUs (AMD EPYC).", "Together these used 11 vCPU-hours."]}}